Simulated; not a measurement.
{"formula": "Pd3Pb2Se2", "space_group": "R-3m", "property": "surface energy and work function", "of": {"face": "(0 0 0 1)", "termination": "half a plane of Pb, with Se at 0.69 Å beneath it as cut"}, "method": {"name": "r²SCAN on a slab", "program": "dft", "known_error": "In our r²SCAN tests, work functions were 0.2 eV too low on average and up to 0.7 (37 faces of 16 crystals), and five elements' mean surface energies within 21% of measurement; compounds' are untested."}, "notes": ["The surface stress is rough: in our test on one face of a metal, it went from 0.8 to 1.9 N/m with the mesh and the thickness.", "The cut leaves half of one plane on each side, and a face that ends in a whole plane can have very different values.", "The slab is bare and stoichiometric. A learned potential (PET-OMat) chose its cut and starting positions, from which r²SCAN relaxed it. A reconstruction may have been missed, and no other thickness was tried.", "The values leave out spin–orbit coupling.", "The remaining notes are on the crystal's structure and ground state.", "A real form can lie above another if it is made at high pressure or temperature. DFT can also misrank two forms, as r²SCAN puts rutile above anatase, and hcp Co above bcc."], "caution": "Some of these results are doubtful; see the notes after them.", "values": {"surface_energy_J_per_m2": 0.36, "work_function_eV": 4.51, "tensile_surface_stress_averaged_over_directions_N_per_m": 0.7, "outer_atoms_move_out_from_slab_middle_A": {"Pb": -0.24}}, "structure": {"cell": {"a": 6.002, "c": 14.629}, "sites": [["Pd", "9d", 0.5, 0, 0.5], ["Pb", "3a", 0, 0, 0], ["Pb", "3b", 0, 0, 0.5], ["Se", "6c", 0, 0, 0.2863]], "relaxed_in": "r²SCAN", "starting_structure": "a calculated one from the Materials Project", "slab": {"atoms": 42, "thickness_A": 14.6, "surface_cell": {"a": 6.0, "b": 10.4, "gamma": 90.0}}}, "ground_state": {"method": "r²SCAN", "program": "dft", "energy_above_hull_meV_per_atom": 6, "magnetic_order": "none"}, "notes_on_the_results": {"notes": ["The atoms of so soft a crystal can stay where the learned potential left them, with forces under the limit, so the outer atoms' moves are unsure.", "The cut breaks 9.6 Pd–Pb (2.99 Å) and 6.4 Pb–Se (3.13 Å) bonds per nm², besides 9.6 Pb–Se (3.53 Å) contacts, for the two new faces together.", "The remaining notes are on the crystal's structure and ground state.", "The crystal lies 6 meV per atom above another structure of this formula, one built by analogy with a form of Pd₃Pb₂Te₂, in space group Pmmn."]}, "run_times": {"this_property": ["The learned potential PET-OMat, first guess at the structure, which DFT may not use (7 atoms): 8 s on 4 vCPUs (Intel Xeon).", "The learned potential PET-OMat, screening and relaxations of candidate slabs, 3 runs (at most 112 atoms): from 47 s (1 face) to 4.1 min (12 faces) on 16 vCPUs (Intel Xeon), summing to 5.9 min.", "r²SCAN relaxation in a fixed cell, 4 runs (cell with vacuum): from 71 s (42 atoms, 24 k-points, 6 steps) to 3.0 min (56 atoms, 21 k-points, 6 steps) on 16 vCPUs (AMD EPYC), summing to 7.2 min.", "r²SCAN single point, 7 runs: from 37 s (14 atoms, 756 k-points) to 2.9 min (56 atoms, 50 k-points, cell with vacuum) on 16 vCPUs (AMD EPYC), summing to 9.1 min.", "r²SCAN single point (7 atoms, 1,440 k-points): 1.9 min on 4 vCPUs (AMD EPYC).", "Together these used 6.1 vCPU-hours.", "These runs were for 4 cuts of its faces together."]}}